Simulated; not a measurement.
{"formula": "HgIn4Br4", "space_group": "C2/m", "property": "Bader charges", "method": {"name": "r²SCAN+rVV10, with Bader's analysis of the density", "program": "our DFT code", "known_error": "In our tests on over 100 crystals, our DFT code's and VASP's mean charges of an element differed by 0.01 e in the median, and by about 0.3 e at most, in perchlorates, where our DFT code's match a calculation with all the electrons."}, "notes": ["A Bader charge is not an oxidation state: in a salt it's usually smaller, and in an alloy it also counts how the atoms share the space.", "Our own script averages the atoms' charges, and gives any maximum of the density on a bond between two like atoms of a non-metal or metalloid to those atoms.", "The values leave out spin–orbit coupling.", "The remaining notes are on the crystal's structure and ground state.", "The gap in r²SCAN+rVV10 is typically 20 to 30% too narrow, by our tests."], "caution": "The crystal's structure or ground state is in some doubt; see the notes after the results.", "values": {"mean_charges_e": {"Hg": -0.1, "In": 0.71, "Br": -0.68}, "mean_basin_volumes_Å3": {"Hg": 36.6, "In": 28.7, "Br": 37.8}}, "structure": {"cell": {"a": 13.72, "b": 6.222, "c": 9.308, "beta": 130.37}, "sites": [["Hg", "2a", 0, 0, 0], ["In", "4i", 0.1217, 0, 0.4105], ["In", "4i", 0.2999, 0, 0.2204], ["Br", "4i", 0.1683, 0, 0.7919], ["Br", "4i", 0.4563, 0, 0.7036]], "relaxed_in": "r²SCAN+rVV10", "starting_structure": "a calculated one from the Alexandria database"}, "ground_state": {"method": "r²SCAN+rVV10", "program": "our DFT code", "energy_above_hull_meV_per_atom": 84, "magnetic_order": "none"}, "notes_on_the_results": {"notes": ["The remaining notes are on the crystal's structure and ground state.", "The crystal's relaxation moved far from the starting structure."]}, "run_times": {"this_property": ["Our DFT code, r²SCAN+rVV10 single point with Bader charges (9 atoms, 144 k-points): 5 s on 16 vCPUs (AMD EPYC)."]}}